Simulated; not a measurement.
{"series": "Responses to fields and strains: AlN with 8 X on cation sites and 8 Hf on cation sites, in a cell of 48 formula units, as a film at -1% strain", "what_changes": "the element X", "about": "These values are gathered from the members' own records, and the series may have further members that aren't given here. A pair of members is compared in the methods that have both. The methods disagree on it if two put it in opposite orders, each by more than any stated margin, and it's otherwise too close to tell if one is within that margin. Signs are counted likewise. A percentage is null where the mean size is within the margin. Agreement between methods doesn't show that they're right.", "quantities": [{"quantity": "the wurtzite phase's static permittivity along c", "methods_and_checks": ["DFT, for one domain at 0 K, from structures that the learned potential PET-MAD proposed. Each functional has its own relaxations. Against measurements, the static permittivity of stress-free cells in r²SCAN+rVV10 had errors of −35 to +15% (9 values) in AlN and its alloys."], "members": [{"member": "Mg", "r²SCAN+rVV10": 11.41, "r²SCAN": 11.38, "PBEsol": 12.18, "LDA": 12.01}, {"member": "Ca", "r²SCAN+rVV10": 12.1, "r²SCAN": 12.34, "PBEsol": 12.78, "LDA": 12.43}, {"member": "Zn", "r²SCAN+rVV10": 12.44, "r²SCAN": 12.48, "PBEsol": 13.36, "LDA": 13.08}], "agreement": {"margin": 0.05, "all methods": {"on_each_member's_sign": {"agree": 3, "disagree": 0}, "on_each_pair's_order": {"agree": 3, "disagree": 0}}, "r²SCAN against r²SCAN+rVV10": {"on_each_member's_sign": {"agree": 3, "disagree": 0}, "on_each_pair's_order": {"agree": 3, "disagree": 0}, "mean_difference": 0.0833, "mean_absolute_difference_as_percent_of_the_mean_size": 0.9, "mean_absolute_difference_in_changes_between_members_as_percent_of_their_mean_size": 26.2}, "PBEsol against r²SCAN+rVV10": {"on_each_member's_sign": {"agree": 3, "disagree": 0}, "on_each_pair's_order": {"agree": 3, "disagree": 0}, "mean_difference": 0.79, "mean_absolute_difference_as_percent_of_the_mean_size": 6.6, "mean_absolute_difference_in_changes_between_members_as_percent_of_their_mean_size": 23.3}, "LDA against r²SCAN+rVV10": {"on_each_member's_sign": {"agree": 3, "disagree": 0}, "on_each_pair's_order": {"agree": 3, "disagree": 0}, "mean_difference": 0.523, "mean_absolute_difference_as_percent_of_the_mean_size": 4.4, "mean_absolute_difference_in_changes_between_members_as_percent_of_their_mean_size": 30.1}}}, {"quantity": "the wurtzite phase's e33, in C/m²", "methods_and_checks": ["DFT, for one domain at 0 K, from structures that the learned potential PET-MAD proposed. Each functional has its own relaxations. Against measurements, the constants e of stress-free cells in r²SCAN+rVV10 had errors of −13 to +24% (14 values) in AlN and its alloys."], "members": [{"member": "Mg", "r²SCAN+rVV10": 2.06, "r²SCAN": 1.97, "PBEsol": 2.11, "LDA": 2.24}, {"member": "Ca", "r²SCAN+rVV10": 1.53, "r²SCAN": 1.42, "PBEsol": 1.61, "LDA": 1.74}, {"member": "Zn", "r²SCAN+rVV10": 1.86, "r²SCAN": 1.77, "PBEsol": 1.95, "LDA": 2.04}], "agreement": {"margin": 0.015, "all methods": {"on_each_member's_sign": {"agree": 3, "disagree": 0}, "on_each_pair's_order": {"agree": 3, "disagree": 0}}, "r²SCAN against r²SCAN+rVV10": {"on_each_member's_sign": {"agree": 3, "disagree": 0}, "on_each_pair's_order": {"agree": 3, "disagree": 0}, "mean_difference": -0.0967, "mean_absolute_difference_as_percent_of_the_mean_size": 5.3, "mean_absolute_difference_in_changes_between_members_as_percent_of_their_mean_size": 3.8}, "PBEsol against r²SCAN+rVV10": {"on_each_member's_sign": {"agree": 3, "disagree": 0}, "on_each_pair's_order": {"agree": 3, "disagree": 0}, "mean_difference": 0.0733, "mean_absolute_difference_as_percent_of_the_mean_size": 4.0, "mean_absolute_difference_in_changes_between_members_as_percent_of_their_mean_size": 7.5}, "LDA against r²SCAN+rVV10": {"on_each_member's_sign": {"agree": 3, "disagree": 0}, "on_each_pair's_order": {"agree": 3, "disagree": 0}, "mean_difference": 0.19, "mean_absolute_difference_as_percent_of_the_mean_size": 10.5, "mean_absolute_difference_in_changes_between_members_as_percent_of_their_mean_size": 5.7}}}, {"quantity": "the wurtzite phase's d33 with its plane clamped, in pm/V", "methods_and_checks": ["DFT, for one domain at 0 K, from structures that the learned potential PET-MAD proposed. Each functional has its own relaxations. Against measurements, the constants d of stress-free cells in r²SCAN+rVV10 had errors of −22 to +28% (9 values) in AlN and its alloys."], "members": [{"member": "Mg", "r²SCAN+rVV10": 7.96, "r²SCAN": 7.59, "PBEsol": 8.96, "LDA": 9.17}, {"member": "Ca", "r²SCAN+rVV10": 6.29, "r²SCAN": 5.83, "PBEsol": 7.15, "LDA": 7.46}, {"member": "Zn", "r²SCAN+rVV10": 6.41, "r²SCAN": 6.15, "PBEsol": 7.3, "LDA": 7.28}], "agreement": {"margin": 0.05, "all methods": {"on_each_member's_sign": {"agree": 3, "disagree": 0}, "on_each_pair's_order": {"agree": 2, "disagree": 1}}, "r²SCAN against r²SCAN+rVV10": {"on_each_member's_sign": {"agree": 3, "disagree": 0}, "on_each_pair's_order": {"agree": 3, "disagree": 0}, "mean_difference": -0.363, "mean_absolute_difference_as_percent_of_the_mean_size": 5.3, "mean_absolute_difference_in_changes_between_members_as_percent_of_their_mean_size": 12.0}, "PBEsol against r²SCAN+rVV10": {"on_each_member's_sign": {"agree": 3, "disagree": 0}, "on_each_pair's_order": {"agree": 3, "disagree": 0}, "mean_difference": 0.917, "mean_absolute_difference_as_percent_of_the_mean_size": 13.3, "mean_absolute_difference_in_changes_between_members_as_percent_of_their_mean_size": 8.4}, "LDA against r²SCAN+rVV10": {"on_each_member's_sign": {"agree": 3, "disagree": 0}, "on_each_pair's_order": {"agree": 2, "disagree": 1}, "mean_difference": 1.08, "mean_absolute_difference_as_percent_of_the_mean_size": 15.7, "mean_absolute_difference_in_changes_between_members_as_percent_of_their_mean_size": 20.4}}}, {"quantity": "the wurtzite phase's thickness coupling kt², in %", "methods_and_checks": ["DFT, for one domain at 0 K, from structures that the learned potential PET-MAD proposed. Each functional has its own relaxations. Against measurements, the coupling of stress-free cells in r²SCAN+rVV10 had errors of −4 to +94% (7 values) in AlN and its alloys."], "members": [{"member": "Mg", "r²SCAN+rVV10": 13.9, "r²SCAN": 12.9, "PBEsol": 14.9, "LDA": 16.2}, {"member": "Ca", "r²SCAN+rVV10": 8.3, "r²SCAN": 7.0, "PBEsol": 9.3, "LDA": 10.6}, {"member": "Zn", "r²SCAN+rVV10": 9.7, "r²SCAN": 9.0, "PBEsol": 10.7, "LDA": 11.4}], "agreement": {"margin": 0.15, "all methods": {"on_each_member's_sign": {"agree": 3, "disagree": 0}, "on_each_pair's_order": {"agree": 3, "disagree": 0}}, "r²SCAN against r²SCAN+rVV10": {"on_each_member's_sign": {"agree": 3, "disagree": 0}, "on_each_pair's_order": {"agree": 3, "disagree": 0}, "mean_difference": -1.0, "mean_absolute_difference_as_percent_of_the_mean_size": 9.4, "mean_absolute_difference_in_changes_between_members_as_percent_of_their_mean_size": 10.7}, "PBEsol against r²SCAN+rVV10": {"on_each_member's_sign": {"agree": 3, "disagree": 0}, "on_each_pair's_order": {"agree": 3, "disagree": 0}, "mean_difference": 1.0, "mean_absolute_difference_as_percent_of_the_mean_size": 9.4, "mean_absolute_difference_in_changes_between_members_as_percent_of_their_mean_size": 0.0}, "LDA against r²SCAN+rVV10": {"on_each_member's_sign": {"agree": 3, "disagree": 0}, "on_each_pair's_order": {"agree": 3, "disagree": 0}, "mean_difference": 2.1, "mean_absolute_difference_as_percent_of_the_mean_size": 19.7, "mean_absolute_difference_in_changes_between_members_as_percent_of_their_mean_size": 10.7}}}, {"quantity": "the wurtzite phase's C33, in GPa", "methods_and_checks": ["DFT, for one domain at 0 K, from structures that the learned potential PET-MAD proposed. Each functional has its own relaxations. Against measurements, the stiffness of stress-free cells in r²SCAN+rVV10 had errors of −16 to +14% (19 values) in AlN and its alloys."], "members": [{"member": "Mg", "r²SCAN+rVV10": 258.0, "r²SCAN": 260.0, "PBEsol": 236.0, "LDA": 244.0}, {"member": "Ca", "r²SCAN+rVV10": 244.0, "r²SCAN": 243.0, "PBEsol": 225.0, "LDA": 233.0}, {"member": "Zn", "r²SCAN+rVV10": 290.0, "r²SCAN": 289.0, "PBEsol": 267.0, "LDA": 281.0}], "agreement": {"margin": 1.5, "all methods": {"on_each_member's_sign": {"agree": 3, "disagree": 0}, "on_each_pair's_order": {"agree": 3, "disagree": 0}}, "r²SCAN against r²SCAN+rVV10": {"on_each_member's_sign": {"agree": 3, "disagree": 0}, "on_each_pair's_order": {"agree": 3, "disagree": 0}, "mean_difference": 0.0, "mean_absolute_difference_as_percent_of_the_mean_size": 0.5, "mean_absolute_difference_in_changes_between_members_as_percent_of_their_mean_size": 6.5}, "PBEsol against r²SCAN+rVV10": {"on_each_member's_sign": {"agree": 3, "disagree": 0}, "on_each_pair's_order": {"agree": 3, "disagree": 0}, "mean_difference": -21.3, "mean_absolute_difference_as_percent_of_the_mean_size": 8.1, "mean_absolute_difference_in_changes_between_members_as_percent_of_their_mean_size": 8.7}, "LDA against r²SCAN+rVV10": {"on_each_member's_sign": {"agree": 3, "disagree": 0}, "on_each_pair's_order": {"agree": 3, "disagree": 0}, "mean_difference": -11.3, "mean_absolute_difference_as_percent_of_the_mean_size": 4.3, "mean_absolute_difference_in_changes_between_members_as_percent_of_their_mean_size": 10.9}}}]}